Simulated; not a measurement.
{"molecule": "SiH3(tBu)", "what": "How (tert-butyl)silane ionises, takes up an electron and breaks into ions, in the gas", "formula": "C4H12Si", "ligands": {"tBu": "tert-butyl"}, "about": "Each species is calculated as one molecule in vacuum, in its lowest form found. Molecules are chosen to fill series, and some have never been made.", "series": ["The ions of MH3(tBu), in the gas", "The ions of Si(tBu)X3, in the gas", "The ions of SiH3X, in the gas", "Ions by the loss of H from MH3(tBu), in the gas", "Ions by the loss of X from Si(tBu)X3, in the gas", "Ions by the loss of H from SiH3X, in the gas", "Ions by the loss of tBu from MH3(tBu), in the gas", "Ions by the loss of tBu from Si(tBu)X3, in the gas", "Ions by the loss of X from SiH3X, in the gas"], "method": {"program": "PySCF 2.15.1, with density fitting. Our own code converges most of its orbitals, by direct minimisation, moves the atoms, and does some of its sums in a faster order.", "structures": "Relaxed in ωB97X-D3(BJ) and def2-TZVP (def2-SVP on C and H past 12 atoms), with core potentials beyond Kr, and with diffuse s and p functions for an anion. Differences of its forces gave the harmonic vibrations. Hirshfeld's charges and spins rest on spherical, spin-restricted Hartree–Fock atoms in their ground configurations, with fractional fillings.", "search": "A neutral's shapes, conformers and spins were searched with the learned potential OrbMol-v2, and then with DFT. Each ion was relaxed in its likely spins, first in def2-SVP, from the neutral's structure, from forms that the potential proposed and, with up to 8 atoms, from stretched and bent ones. It's the lowest form that any start reached, even if its bonds changed. Other isomers weren't searched for, and may lie lower.", "energies": "Differences of single points on those structures, with all electrons and scalar relativity (X2C), in x2c-TZVPPall with diffuse s, p and d functions (on H, x2c-TZVPall with a diffuse s). Each electronic state is the lowest found in ωB97X-D3(BJ), and the other methods start from it. Open shells are unrestricted, and so is a singlet where that was found to lower it. The main method is ωB97M-V, whose VV10 term is added after convergence, and B2GP-PLYP is a double hybrid. Each species has the spin that is lowest in ωB97M-V, unless all three other functionals put another lower. PBE0, and r²SCAN more so, tend to spread a hole or an extra electron too widely, which makes such ions too stable. An anion counts only if it holds its electron, in ωB97M-V and at its own structure, since the energy of one that doesn't depends on the basis.", "CCSD(T)": "On BHandHLYP's determinant of the same state, in x2c-QZVPPall with diffuse s to f functions (on H, x2c-TZVPPall with diffuse s and p). The empty orbitals are cut to the natural ones with fillings over about 10⁻⁴, and MP2 adds the rest. The valence is correlated, with the outer core of groups 1 to 12 and the filled d shell of groups 13 and 14. It isn't extrapolated to a complete basis.", "shared_terms": "Every method's value includes the same spin–orbit shift, from two-component X2C with Boettger's screening, in a split-valence basis, with 30% exact and 70% non-collinear Slater exchange, whose spin part is scaled where a transition metal's spin would otherwise change. In tests that scaling itself lowered a state by up to 0.14 eV (2% of an ionisation energy), and which states had it isn't recorded. The shift can also miss much of a degenerate level's lowering, which matters most in small radicals of heavy metals. Adiabatic values and thresholds are for 0 K, with the same unscaled zero-point energies. Vertical ones have none. An affinity is positive where the anion lies below the neutral.", "neutrals_whose_search_was_refined_in_PBE0-D3(BJ)_in_dft": ["SiH3(tBu)", "SiH3", "tBu"]}, "checks_against_measurements": ["On 58 measured vertical ionisation energies of main-group molecules (all closed-shell, and mostly halides, hydrides and organics), ωB97M-V is off by a mean of 0.14 eV (1.3%), which passes the limit of 3% that was set beforehand, as do its trends. It had no case like this one, so this counts as unchecked.", "On 34 measured adiabatic ionisation energies of main-group molecules (mostly small hydrides, halides and alkyls, and none of Ga, In, Sn or Zn), ωB97M-V is off by a mean of 0.16 eV (1.6%), which passes the limit of 3% that was set beforehand, as do its trends. It had no case like this one, so this counts as unchecked.", "On 16 measured thresholds of dissociative ionisation (of halomethanes, three hydrides and three carbonyls), ωB97M-V is off by a mean of 0.25 eV (2.1%), which passes the limit of 3% that was set beforehand, as do its trends. It had no case like this one, so this counts as unchecked.", "Vertical affinities and the other thresholds have no check of their own."], "check_of_the_search": "120 of these molecules, of up to 25 atoms, were drawn at random and calculated again from other starts, with twice the search. Of 63 main-group ones, 59 kept their ionisation energies and adiabatic affinity within 0.05 eV (about 0.5% of an ionisation energy), and in 1 a value changed by over 0.2 eV or only one search found the ion. Of 57 with a transition metal, 54 kept their ionisation energies and adiabatic affinity within 0.05 eV (about 0.5% of an ionisation energy), and in none a value changed by over 0.2 eV or only one search found the ion.", "check_in_a_second_code": "Psi4 1.11 repeated ωB97M-V's single points for 56 small molecules drawn at random, from its own first guess and with no search for the electronic state. Of 99 adiabatic ionisation energies and affinities, 88 agree within 0.02 eV (about 0.2% of an ionisation energy, or 1% of an affinity), and 9 differ by over 0.1 eV. In 8 of those Psi4's total energies are the higher, as they would be if it stopped in a higher state. The median difference is 0.3 meV. ", "ionisation": {"vertical_ionisation_energy": {"eV": {"ωB97M-V": 9.95, "PBE0-D3(BJ)": 9.75, "r²SCAN-D4": 9.62, "B2GP-PLYP-D3(BJ)": 9.94, "CCSD(T)": 10.08}, "agreement": "They agree on its sign, and span 0.46 eV (5% of ωB97M-V's).", "of_which_eV": {"spin–orbit": 0.0}}, "adiabatic_ionisation_energy": {"eV": {"ωB97M-V": 8.96, "PBE0-D3(BJ)": 8.79, "r²SCAN-D4": 8.7, "B2GP-PLYP-D3(BJ)": 8.95, "CCSD(T)": 9.1}, "agreement": "They agree on its sign, and span 0.40 eV (4% of ωB97M-V's).", "of_which_eV": {"zero-point": -0.06, "spin–orbit": 0.0}}, "the_ion's_relaxation_from_the_neutral's_structure_in_ωB97M-V_eV": -0.93, "the_orbital_that_is_emptied_in_ωB97M-V": {"percent_on": {"C 2p": 52, "H 1s": 25, "Si 3p": 20}, "rms_radius_Å": 1.9, "without_that_electron_it_is_a": "doublet"}}, "attachment": {"notes": ["At the neutral's structure, SiH3(tBu)⁻ isn't bound in these calculations, so no vertical affinity is given.", "No form of SiH3(tBu)⁻ was found that holds its electron and lies less than 1 eV above SiH3(tBu), in ωB97X-D3(BJ) and without zero-point energy."]}, "breaking": {"a_threshold_is": "The least energy that an electron has to bring, for two parts at rest in their lowest forms. An ion can appear later than that, since no barrier or rate of breaking is calculated, and attachment happens only at the molecule's resonances, which aren't calculated either. A negative threshold means that the step gives out energy. To break a bond into neutrals or an ion pair, an electron usually has to excite the molecule first, which can take several eV more than the energy given. Only the breaks that are listed were calculated, and another, such as one within a ligand or the loss of H2 or HX, may need less.", "breaks": [{"parts": [{"species": "SiH2(tBu)", "name": "(tert-butyl)dihydridosilicon", "spins": {"SiH2(tBu)": "doublet", "SiH2(tBu)⁺": "singlet", "SiH2(tBu)⁻": "singlet"}, "in_ωB97M-V_eV": {"adiabatic ionisation energy": 6.73, "adiabatic electron affinity": 1.39}}, {"species": "H", "name": "hydrogen atom", "spins": {"H": "doublet", "H⁺": "singlet", "H⁻": "singlet"}, "in_ωB97M-V_eV": {"adiabatic ionisation energy": 13.45, "adiabatic electron affinity": 0.76}}], "thresholds": [{"bond dissociation energy at 0 K": "SiH3(tBu) → SiH2(tBu) + H", "eV": {"ωB97M-V": 3.97, "PBE0-D3(BJ)": 3.73, "r²SCAN-D4": 3.74, "B2GP-PLYP-D3(BJ)": 3.85, "CCSD(T)": 3.94}, "agreement": "They agree on its sign, and span 0.24 eV (6% of ωB97M-V's).", "of_which_eV": {"zero-point": -0.26, "spin–orbit": 0.0}}, {"dissociative ionisation": "e⁻ + SiH3(tBu) → SiH2(tBu)⁺ + H + 2 e⁻", "eV": {"ωB97M-V": 10.7, "PBE0-D3(BJ)": 10.6, "r²SCAN-D4": 10.69, "B2GP-PLYP-D3(BJ)": 10.7, "CCSD(T)": 10.84}, "agreement": "They agree on its sign, and span 0.24 eV (2% of ωB97M-V's).", "of_which_eV": {"zero-point": -0.24, "spin–orbit": 0.0}, "dissociation_energy_of_SiH3(tBu)⁺_into_these_in_ωB97M-V_eV": 1.74}, {"dissociative ionisation": "e⁻ + SiH3(tBu) → SiH2(tBu) + H⁺ + 2 e⁻", "eV": {"ωB97M-V": 17.42, "PBE0-D3(BJ)": 17.36, "r²SCAN-D4": 17.35, "B2GP-PLYP-D3(BJ)": 17.42, "CCSD(T)": 17.54}, "agreement": "They agree on its sign, and span 0.19 eV (1% of ωB97M-V's).", "of_which_eV": {"zero-point": -0.26, "spin–orbit": 0.0}, "dissociation_energy_of_SiH3(tBu)⁺_into_these_in_ωB97M-V_eV": 8.46}, {"dissociative attachment": "e⁻ + SiH3(tBu) → SiH2(tBu)⁻ + H", "eV": {"ωB97M-V": 2.57, "PBE0-D3(BJ)": 2.52, "r²SCAN-D4": 2.54, "B2GP-PLYP-D3(BJ)": 2.64, "CCSD(T)": 2.58}, "agreement": "They agree on its sign, and span 0.12 eV (5% of ωB97M-V's).", "of_which_eV": {"zero-point": -0.32, "spin–orbit": 0.0}}, {"dissociative attachment": "e⁻ + SiH3(tBu) → SiH2(tBu) + H⁻", "eV": {"ωB97M-V": 3.2, "PBE0-D3(BJ)": 3.14, "r²SCAN-D4": 3.06, "B2GP-PLYP-D3(BJ)": 3.34, "CCSD(T)": 3.21}, "agreement": "They agree on its sign, and span 0.28 eV (9% of ωB97M-V's).", "of_which_eV": {"zero-point": -0.26, "spin–orbit": 0.0}}, {"ion pair": "e⁻ + SiH3(tBu) → SiH2(tBu)⁺ + H⁻ + e⁻", "eV": {"ωB97M-V": 9.94, "PBE0-D3(BJ)": 10.02, "r²SCAN-D4": 10.01, "B2GP-PLYP-D3(BJ)": 10.19, "CCSD(T)": 10.12}, "agreement": "They agree on its sign, and span 0.25 eV (3% of ωB97M-V's).", "of_which_eV": {"zero-point": -0.24, "spin–orbit": 0.0}}]}, {"parts": [{"species": "SiH3", "name": "silyl radical", "spins": {"SiH3": "doublet", "SiH3⁺": "singlet", "SiH3⁻": "singlet"}, "in_ωB97M-V_eV": {"adiabatic ionisation energy": 7.97, "adiabatic electron affinity": 1.45}}, {"species": "tBu", "name": "tert-butyl radical", "spins": {"tBu": "doublet", "tBu⁺": "singlet", "tBu⁻": "singlet"}, "in_ωB97M-V_eV": {"adiabatic ionisation energy": 6.61, "adiabatic electron affinity": -0.14}}], "thresholds": [{"bond dissociation energy at 0 K": "SiH3(tBu) → SiH3 + tBu", "eV": {"ωB97M-V": 3.38, "PBE0-D3(BJ)": 3.12, "r²SCAN-D4": 2.94, "B2GP-PLYP-D3(BJ)": 3.29, "CCSD(T)": 3.38}, "agreement": "They agree on its sign, and span 0.44 eV (13% of ωB97M-V's).", "of_which_eV": {"zero-point": -0.23, "spin–orbit": 0.0}}, {"dissociative ionisation": "e⁻ + SiH3(tBu) → SiH3⁺ + tBu + 2 e⁻", "eV": {"ωB97M-V": 11.35, "PBE0-D3(BJ)": 11.34, "r²SCAN-D4": 11.28, "B2GP-PLYP-D3(BJ)": 11.31, "CCSD(T)": 11.47}, "agreement": "They agree on its sign, and span 0.19 eV (2% of ωB97M-V's).", "of_which_eV": {"zero-point": -0.2, "spin–orbit": 0.0}, "dissociation_energy_of_SiH3(tBu)⁺_into_these_in_ωB97M-V_eV": 2.39}, {"dissociative ionisation": "e⁻ + SiH3(tBu) → SiH3 + tBu⁺ + 2 e⁻", "eV": {"ωB97M-V": 9.99, "PBE0-D3(BJ)": 9.87, "r²SCAN-D4": 9.72, "B2GP-PLYP-D3(BJ)": 10.0, "CCSD(T)": 10.18}, "agreement": "They agree on its sign, and span 0.46 eV (5% of ωB97M-V's).", "of_which_eV": {"zero-point": -0.22, "spin–orbit": 0.0}, "dissociation_energy_of_SiH3(tBu)⁺_into_these_in_ωB97M-V_eV": 1.03}, {"dissociative attachment": "e⁻ + SiH3(tBu) → SiH3⁻ + tBu", "eV": {"ωB97M-V": 1.93, "PBE0-D3(BJ)": 1.81, "r²SCAN-D4": 1.67, "B2GP-PLYP-D3(BJ)": 2.05, "CCSD(T)": 2.0}, "agreement": "They agree on its sign, and span 0.38 eV (20% of ωB97M-V's).", "of_which_eV": {"zero-point": -0.28, "spin–orbit": 0.0}}, {"dissociative attachment": "e⁻ + SiH3(tBu) → SiH3 + tBu⁻", "eV": {"ωB97M-V": 3.52, "PBE0-D3(BJ)": 3.37, "r²SCAN-D4": 3.17, "B2GP-PLYP-D3(BJ)": 3.43, "CCSD(T)": 3.39}, "agreement": "They agree on its sign, and span 0.35 eV (10% of ωB97M-V's).", "of_which_eV": {"zero-point": -0.3, "spin–orbit": 0.0}}, {"ion pair": "e⁻ + SiH3(tBu) → SiH3⁻ + tBu⁺ + e⁻", "eV": {"ωB97M-V": 8.55, "PBE0-D3(BJ)": 8.55, "r²SCAN-D4": 8.45, "B2GP-PLYP-D3(BJ)": 8.76, "CCSD(T)": 8.8}, "agreement": "They agree on its sign, and span 0.35 eV (4% of ωB97M-V's).", "of_which_eV": {"zero-point": -0.27, "spin–orbit": 0.0}}]}], "notes": ["In ωB97M-V the lowest dissociative ionisation here is e⁻ + SiH3(tBu) → SiH3 + tBu⁺ + 2 e⁻, at 9.99 eV. It's the lowest in the other methods too.", "In ωB97M-V the lowest dissociative attachment here is e⁻ + SiH3(tBu) → SiH3⁻ + tBu, at 1.93 eV. It's the lowest in the other methods too."]}, "structures": [{"species": "SiH3(tBu)", "spin": "singlet", "in_ωB97X-D3(BJ)": {"parts": [{"part": "Si", "count": 1, "Hirshfeld_charge_e": 0.29}, {"part": "H", "count": 3, "distances_Å": {"Si–H": 1.49}, "Hirshfeld_charge_e": -0.08}, {"part": "tBu", "count": 1, "distances_Å": {"Si–C": 1.883}, "Hirshfeld_charge_e": -0.04}], "angles_degrees": {"C–Si–H": [110], "H–Si–H": [109]}, "zero_point_energy_eV": 4.003, "atoms_Å": "Si 0.000 0.000 0.000; H -1.371 -0.118 -0.570; H 0.115 -0.935 1.154; H 0.982 -0.410 -1.042; C 1.751 1.852 1.134; C 0.331 1.770 0.553; C -0.699 2.157 1.626; C 0.203 2.703 -0.661; H 1.874 1.187 2.004; H 2.512 1.573 0.386; H 1.973 2.882 1.467; H -0.634 1.498 2.508; H -0.528 3.193 1.970; H -1.730 2.100 1.238; H 0.393 3.750 -0.365; H 0.928 2.443 -1.450; H -0.806 2.659 -1.102"}}, {"species": "SiH3(tBu)⁺", "spin": "doublet", "⟨S²⟩_in_ωB97M-V": 0.75, "starts_relaxed": {"by the learned potential": 20, "by DFT": 2}, "in_ωB97X-D3(BJ)": {"parts": [{"part": "Si", "count": 1, "Hirshfeld_charge_e": 0.5, "Hirshfeld_spin": 0.24}, {"part": "H", "count": 3, "distances_Å": {"Si–H": 1.472}, "Hirshfeld_charge_e": -0.02, "Hirshfeld_spin": 0.02}, {"part": "tBu", "count": 1, "distances_Å": {"Si–C": 2.145}, "Hirshfeld_charge_e": 0.57, "Hirshfeld_spin": 0.7}], "angles_degrees": {"C–Si–H": [102], "H–Si–H": [116]}, "zero_point_energy_eV": 3.938, "atoms_Å": "Si 0.000 0.000 0.000; H -1.376 0.094 -0.516; H 0.166 -0.739 1.262; H 1.054 -0.200 -1.008; C 1.774 1.872 1.150; C 0.371 2.019 0.624; C -0.729 2.181 1.640; C 0.201 2.731 -0.691; H 1.843 1.200 2.018; H 2.497 1.575 0.376; H 2.081 2.879 1.501; H -0.633 1.495 2.495; H -0.628 3.209 2.045; H -1.736 2.111 1.202; H 0.365 3.808 -0.484; H 0.948 2.436 -1.442; H -0.814 2.641 -1.104"}}], "run_times": ["ωB97X-D3(BJ) relaxations of a neutral species, with its vibrations, and its single points in four functionals and with spin–orbit coupling, and its ions at that structure, its Hartree–Fock orbitals and its dipole in small fields, in PySCF, 5 runs (1 to 17 atoms): 6 to 580 s each on 4 vCPUs (AMD EPYC, Intel Xeon).", "CCSD(T) in a quadruple-zeta basis, in PySCF, 12 runs (13 to 17 atoms): 47 to 1,209 s each on 8 vCPUs (AMD EPYC, Intel Xeon).", "search over the ions' shapes, conformers and spins, with the learned potential OrbMol-v2, 4 runs (4 to 17 atoms): 14 to 113 s each on 4 vCPUs (AMD EPYC, Intel Xeon).", "ωB97X-D3(BJ) relaxations of a cation, with its vibrations, and its single points in four functionals and with spin–orbit coupling, in PySCF, 5 runs (1 to 17 atoms): 4 to 593 s each on 4 vCPUs (AMD EPYC).", "ωB97X-D3(BJ) relaxations of an anion, in PySCF (17 atoms): 235 s on 4 vCPUs (AMD EPYC).", "search over shapes, conformers and spins, with the learned potential OrbMol-v2 (16 atoms): 27 s on 4 vCPUs (AMD EPYC).", "ωB97X-D3(BJ) relaxations of an anion, with its vibrations, and its single points in four functionals and with spin–orbit coupling, in PySCF, 4 runs (1 to 16 atoms): 4 to 750 s each on 4 vCPUs (AMD EPYC).", "CCSD(T) in a quadruple-zeta basis, in PySCF, 6 runs (1 to 4 atoms): 4 to 25 s each on 4 vCPUs (AMD EPYC)."]}